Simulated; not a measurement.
{"series": "Selective deposition: a layer of Si(nPr)Cl₃ [trichloro(propyl)silane] on each surface", "what_changes": "the surface", "about": "These values are gathered from the members' own records, and the series may have further members that aren't given here. A pair of members is compared in the methods that have both. The methods disagree on it if two put it in opposite orders, each by more than any stated margin, and it's otherwise too close to tell if one is within that margin. Signs are counted likewise. A percentage is null where the mean size is within the margin. Agreement between methods doesn't show that they're right.", "quantities": [{"quantity": "the energy of adding the first molecule, in eV", "methods_and_checks": [{"for": ["amorphous Al₂O₃ with 7.2 OH per nm²", "amorphous HfO₂ with 6.7 OH per nm²", "amorphous SiO₂ with 4.1 OH per nm²", "amorphous Si₃N₄ with 4.3 NH₂ and 4.3 NH per nm²", "methylated amorphous SiO₂ (a model of SiOCH), with 2.8 Si–CH₃ and 1.4 OH per nm²"], "about": "Plane-wave PAW DFT on slabs in the DFT code, with no zero-point terms. Learned potentials proposed the packings, r²SCAN+rVV10 relaxed them, and any other method is a single point on those. Each energy is that of its own equation, and the full layer is by our own criterion. A lower packing may exist. This method's transition states missed our check against measurements: r²SCAN+rVV10 put 18 of 19, mostly of small molecules on silicon and metals, lower against the gas than experiments do, and was off by 0.38 eV on average (76% of their mean size, or 3.7 decades in a rate at 250 °C), and rev-vdW-DF2 by 0.30 eV (59%). A second check judged r²SCAN+rVV10's mean errors by pass marks that we fixed beforehand. Its measurements are mostly of small molecules, and its desorptions mostly of weakly bound ones, near 200 K. The 55 free-energy barriers to desorption from metals were 22% off, mostly too high, which passes, but is no better than guessing one value for all (rev-vdW-DF2 was 30% off, mostly too low, and misses). Without Au and Ag r²SCAN+rVV10's error is 32%, which would miss. The 31 on bare oxides and graphite were 18% off, which passes (rev-vdW-DF2 was 29% off, and misses). The 20 prefactors of desorption were 1.5 decades off, mostly too high, which only just passes, but is no better than guessing one value for all. The 16 free-energy barriers to a first reaction on metals were 26% off, mostly too low, which misses (rev-vdW-DF2 was 26% off, mostly too low, and misses). The 14 free-energy barriers to a layer's decomposition on metals were 51% off, mostly too high, which misses, and is no better than guessing one value for all (rev-vdW-DF2 was 50% off, and misses). The worst was four times too high, in a perfect layer that left its fragments no free site, and 3 more layers gave no value. The 10 chances that a precursor reacts at a collision were 4.2 decades off, too high in 8, which misses, and is no better than guessing one value for all (rev-vdW-DF2 was 4.0 decades off, too high in 8, and misses). About half of those references are our estimates from the dose that saturates a face, whereas the calculation is for its best site. The 12 chances that H₂ or CH₄ reacts at a collision with a metal were 1.6 decades off, too high in 12, which passes (rev-vdW-DF2 was 1.0 decades off, too high in 10, and passes). The 43 full layers' densities were 27% off, which misses. On metals the outcome was right for 42 of 43 molecules that react on heating, and 18 of 27 that leave whole, which misses. Another 5 of its slowest cases hadn't ended. No rate was checked for a precursor of Mo, Ru or Hf, on a native oxide, or for any precursor on a layer. These are calculated steps on ideal slabs, and no forecast of whether or where a film grows, even where the methods agree. A rule that we built on such steps called 22 of 50 published cases of selective deposition rightly (44%), where always saying “no selectivity” gets 25."}, {"for": ["bare Cu(111)", "bare Mo(110)", "bare Ru(0001)", "bare TiN(100)", "bare W(110)"], "about": "Plane-wave PAW DFT on slabs in the DFT code, with no zero-point terms. Learned potentials proposed the packings, r²SCAN+rVV10 relaxed them, and any other method is a single point on those. Each energy is that of its own equation, and the full layer is by our own criterion. A lower packing may exist. This method's transition states missed our check against measurements: r²SCAN+rVV10 put 18 of 19, mostly of small molecules on silicon and metals, lower against the gas than experiments do, and was off by 0.38 eV on average (76% of their mean size, or 3.7 decades in a rate at 250 °C), and rev-vdW-DF2 by 0.30 eV (59%). A second check judged r²SCAN+rVV10's mean errors by pass marks that we fixed beforehand. Its measurements are mostly of small molecules, and its desorptions mostly of weakly bound ones, near 200 K. The 55 free-energy barriers to desorption from metals were 22% off, mostly too high, which passes, but is no better than guessing one value for all (rev-vdW-DF2 was 30% off, mostly too low, and misses). Without Au and Ag r²SCAN+rVV10's error is 32%, which would miss. The 31 on bare oxides and graphite were 18% off, which passes (rev-vdW-DF2 was 29% off, and misses). The 20 prefactors of desorption were 1.5 decades off, mostly too high, which only just passes, but is no better than guessing one value for all. The 16 free-energy barriers to a first reaction on metals were 26% off, mostly too low, which misses (rev-vdW-DF2 was 26% off, mostly too low, and misses). The 14 free-energy barriers to a layer's decomposition on metals were 51% off, mostly too high, which misses, and is no better than guessing one value for all (rev-vdW-DF2 was 50% off, and misses). The worst was four times too high, in a perfect layer that left its fragments no free site, and 3 more layers gave no value. The 10 chances that a precursor reacts at a collision were 4.2 decades off, too high in 8, which misses, and is no better than guessing one value for all (rev-vdW-DF2 was 4.0 decades off, too high in 8, and misses). About half of those references are our estimates from the dose that saturates a face, whereas the calculation is for its best site. The 12 chances that H₂ or CH₄ reacts at a collision with a metal were 1.6 decades off, too high in 12, which passes (rev-vdW-DF2 was 1.0 decades off, too high in 10, and passes). The 43 full layers' densities were 27% off, which misses. On metals the outcome was right for 42 of 43 molecules that react on heating, and 18 of 27 that leave whole, which misses. Another 5 of its slowest cases hadn't ended. No rate was checked for a precursor of Mo, Ru or Hf, on a native oxide, or for any precursor on a layer. The agreement is also counted without RPBE, for lack of a dispersion term. These are calculated steps on ideal slabs, and no forecast of whether or where a film grows, even where the methods agree. A rule that we built on such steps called 22 of 50 published cases of selective deposition rightly (44%), where always saying “no selectivity” gets 25."}], "members": [{"member": "amorphous Al₂O₃ with 7.2 OH per nm²", "note": "Si(nPr)Cl₃ + H* → SiC₃H₇Cl₂* + HCl, up to 2.7 per nm².", "r²SCAN+rVV10": -1.09, "rev-vdW-DF2": -0.94, "optB88-vdW": -1.15, "HSE06-D3(BJ)": -1.22, "ωB97M-V": -1.17}, {"member": "amorphous HfO₂ with 6.7 OH per nm²", "note": "Si(nPr)Cl₃ + H* → SiC₃H₇Cl₂* + HCl, up to 2.5 per nm².", "r²SCAN+rVV10": -1.02, "rev-vdW-DF2": -0.87, "optB88-vdW": -1.08, "HSE06-D3(BJ)": -1.16, "ωB97M-V": -1.11}, {"member": "amorphous SiO₂ with 4.1 OH per nm²", "note": "Si(nPr)Cl₃ + H* → SiC₃H₇Cl₂* + HCl, up to 2.8 per nm². Its own record lists a doubt.", "r²SCAN+rVV10": -0.7, "rev-vdW-DF2": -0.65, "optB88-vdW": -0.85, "HSE06-D3(BJ)": -0.81, "ωB97M-V": -0.76}, {"member": "amorphous Si₃N₄ with 4.3 NH₂ and 4.3 NH per nm²", "note": "Si(nPr)Cl₃ + H* → SiC₃H₇Cl₂* + HCl, up to 2.6 per nm². Its own record lists a doubt.", "r²SCAN+rVV10": -0.54, "rev-vdW-DF2": -0.52, "optB88-vdW": -0.7, "HSE06-D3(BJ)": -0.77, "ωB97M-V": -0.68}, {"member": "bare Cu(111)", "note": "Si(nPr)Cl₃ → SiC₃H₇Cl₂* + Cl*, up to 2.0 per nm².", "r²SCAN+rVV10": -1.51, "rev-vdW-DF2": -1.01, "optB88-vdW": -1.06, "RPBE": 0.6}, {"member": "bare Mo(110)", "note": "Si(nPr)Cl₃ → SiC₃H₇* + 3 Cl*, up to 2.0 per nm². Its own record lists a doubt.", "r²SCAN+rVV10": -6.06, "rev-vdW-DF2": -5.64, "optB88-vdW": -5.54, "RPBE": -3.72}, {"member": "bare Ru(0001)", "note": "Si(nPr)Cl₃ → SiC₃H₇Cl* + 2 Cl*, up to 1.3 per nm². Its own record lists a doubt.", "r²SCAN+rVV10": -4.3, "rev-vdW-DF2": -3.79, "optB88-vdW": -3.65, "RPBE": -1.66}, {"member": "bare TiN(100)", "note": "Si(nPr)Cl₃ → SiC₃H₇Cl₂* + Cl*, up to 1.7 per nm². Its own record lists a doubt.", "r²SCAN+rVV10": -2.56, "rev-vdW-DF2": -2.19, "optB88-vdW": -2.46, "RPBE": -0.64}, {"member": "bare W(110)", "note": "Si(nPr)Cl₃ → SiC₃H₇* + 3 Cl*, up to 1.3 per nm².", "r²SCAN+rVV10": -5.49, "rev-vdW-DF2": -4.98, "optB88-vdW": -4.84, "RPBE": -3.12}, {"member": "methylated amorphous SiO₂ (a model of SiOCH), with 2.8 Si–CH₃ and 1.4 OH per nm²", "note": "Si(nPr)Cl₃ + H* → SiC₃H₇Cl₂* + HCl, up to 0.7 per nm². Its own record lists a doubt.", "r²SCAN+rVV10": -0.67, "rev-vdW-DF2": -0.62, "optB88-vdW": -0.88, "HSE06-D3(BJ)": -0.8, "ωB97M-V": -0.78}], "agreement": {"margin": 0.03, "all methods but RPBE": {"on_each_member's_sign": {"agree": 10, "disagree": 0}, "on_each_pair's_order": {"agree": 41, "disagree": 1, "too_close_to_tell": 3}}, "all methods": {"on_each_member's_sign": {"agree": 9, "disagree": 1}, "on_each_pair's_order": {"agree": 41, "disagree": 1, "too_close_to_tell": 3}}, "rev-vdW-DF2 against r²SCAN+rVV10": {"on_each_member's_sign": {"agree": 10, "disagree": 0}, "on_each_pair's_order": {"agree": 44, "disagree": 0, "too_close_to_tell": 1}, "mean_difference": 0.273, "mean_absolute_difference_as_percent_of_the_mean_size": 11.4, "mean_absolute_difference_in_changes_between_members_as_percent_of_their_mean_size": 10.2}, "optB88-vdW against r²SCAN+rVV10": {"on_each_member's_sign": {"agree": 10, "disagree": 0}, "on_each_pair's_order": {"agree": 42, "disagree": 1, "too_close_to_tell": 2}, "mean_difference": 0.173, "mean_absolute_difference_as_percent_of_the_mean_size": 12.6, "mean_absolute_difference_in_changes_between_members_as_percent_of_their_mean_size": 17.3}, "HSE06-D3(BJ) against r²SCAN+rVV10": {"on_each_member's_sign": {"agree": 5, "disagree": 0}, "on_each_pair's_order": {"agree": 8, "disagree": 0, "too_close_to_tell": 2}, "mean_difference": -0.148, "mean_absolute_difference_as_percent_of_the_mean_size": 18.4, "mean_absolute_difference_in_changes_between_members_as_percent_of_their_mean_size": 17.2}, "ωB97M-V against r²SCAN+rVV10": {"on_each_member's_sign": {"agree": 5, "disagree": 0}, "on_each_pair's_order": {"agree": 9, "disagree": 0, "too_close_to_tell": 1}, "mean_difference": -0.096, "mean_absolute_difference_as_percent_of_the_mean_size": 11.9, "mean_absolute_difference_in_changes_between_members_as_percent_of_their_mean_size": 13.1}, "RPBE against r²SCAN+rVV10": {"on_each_member's_sign": {"agree": 4, "disagree": 1}, "on_each_pair's_order": {"agree": 10, "disagree": 0}, "mean_difference": 2.28, "mean_absolute_difference_as_percent_of_the_mean_size": 57.1, "mean_absolute_difference_in_changes_between_members_as_percent_of_their_mean_size": 14.1}}}, {"quantity": "the mean energy of adding a molecule, up to the full layer, in eV", "methods_and_checks": [{"for": ["amorphous Al₂O₃ with 7.2 OH per nm²", "amorphous HfO₂ with 6.7 OH per nm²", "amorphous SiO₂ with 4.1 OH per nm²", "amorphous Si₃N₄ with 4.3 NH₂ and 4.3 NH per nm²", "methylated amorphous SiO₂ (a model of SiOCH), with 2.8 Si–CH₃ and 1.4 OH per nm²"], "about": "Plane-wave PAW DFT on slabs in the DFT code, with no zero-point terms. Learned potentials proposed the packings, r²SCAN+rVV10 relaxed them, and any other method is a single point on those. Each energy is that of its own equation, and the full layer is by our own criterion. A lower packing may exist. This method's transition states missed our check against measurements: r²SCAN+rVV10 put 18 of 19, mostly of small molecules on silicon and metals, lower against the gas than experiments do, and was off by 0.38 eV on average (76% of their mean size, or 3.7 decades in a rate at 250 °C), and rev-vdW-DF2 by 0.30 eV (59%). A second check judged r²SCAN+rVV10's mean errors by pass marks that we fixed beforehand. Its measurements are mostly of small molecules, and its desorptions mostly of weakly bound ones, near 200 K. The 55 free-energy barriers to desorption from metals were 22% off, mostly too high, which passes, but is no better than guessing one value for all (rev-vdW-DF2 was 30% off, mostly too low, and misses). Without Au and Ag r²SCAN+rVV10's error is 32%, which would miss. The 31 on bare oxides and graphite were 18% off, which passes (rev-vdW-DF2 was 29% off, and misses). The 20 prefactors of desorption were 1.5 decades off, mostly too high, which only just passes, but is no better than guessing one value for all. The 16 free-energy barriers to a first reaction on metals were 26% off, mostly too low, which misses (rev-vdW-DF2 was 26% off, mostly too low, and misses). The 14 free-energy barriers to a layer's decomposition on metals were 51% off, mostly too high, which misses, and is no better than guessing one value for all (rev-vdW-DF2 was 50% off, and misses). The worst was four times too high, in a perfect layer that left its fragments no free site, and 3 more layers gave no value. The 10 chances that a precursor reacts at a collision were 4.2 decades off, too high in 8, which misses, and is no better than guessing one value for all (rev-vdW-DF2 was 4.0 decades off, too high in 8, and misses). About half of those references are our estimates from the dose that saturates a face, whereas the calculation is for its best site. The 12 chances that H₂ or CH₄ reacts at a collision with a metal were 1.6 decades off, too high in 12, which passes (rev-vdW-DF2 was 1.0 decades off, too high in 10, and passes). The 43 full layers' densities were 27% off, which misses. On metals the outcome was right for 42 of 43 molecules that react on heating, and 18 of 27 that leave whole, which misses. Another 5 of its slowest cases hadn't ended. No rate was checked for a precursor of Mo, Ru or Hf, on a native oxide, or for any precursor on a layer. These are calculated steps on ideal slabs, and no forecast of whether or where a film grows, even where the methods agree. A rule that we built on such steps called 22 of 50 published cases of selective deposition rightly (44%), where always saying “no selectivity” gets 25."}, {"for": ["bare Cu(111)", "bare Mo(110)", "bare Ru(0001)", "bare TiN(100)", "bare W(110)"], "about": "Plane-wave PAW DFT on slabs in the DFT code, with no zero-point terms. Learned potentials proposed the packings, r²SCAN+rVV10 relaxed them, and any other method is a single point on those. Each energy is that of its own equation, and the full layer is by our own criterion. A lower packing may exist. This method's transition states missed our check against measurements: r²SCAN+rVV10 put 18 of 19, mostly of small molecules on silicon and metals, lower against the gas than experiments do, and was off by 0.38 eV on average (76% of their mean size, or 3.7 decades in a rate at 250 °C), and rev-vdW-DF2 by 0.30 eV (59%). A second check judged r²SCAN+rVV10's mean errors by pass marks that we fixed beforehand. Its measurements are mostly of small molecules, and its desorptions mostly of weakly bound ones, near 200 K. The 55 free-energy barriers to desorption from metals were 22% off, mostly too high, which passes, but is no better than guessing one value for all (rev-vdW-DF2 was 30% off, mostly too low, and misses). Without Au and Ag r²SCAN+rVV10's error is 32%, which would miss. The 31 on bare oxides and graphite were 18% off, which passes (rev-vdW-DF2 was 29% off, and misses). The 20 prefactors of desorption were 1.5 decades off, mostly too high, which only just passes, but is no better than guessing one value for all. The 16 free-energy barriers to a first reaction on metals were 26% off, mostly too low, which misses (rev-vdW-DF2 was 26% off, mostly too low, and misses). The 14 free-energy barriers to a layer's decomposition on metals were 51% off, mostly too high, which misses, and is no better than guessing one value for all (rev-vdW-DF2 was 50% off, and misses). The worst was four times too high, in a perfect layer that left its fragments no free site, and 3 more layers gave no value. The 10 chances that a precursor reacts at a collision were 4.2 decades off, too high in 8, which misses, and is no better than guessing one value for all (rev-vdW-DF2 was 4.0 decades off, too high in 8, and misses). About half of those references are our estimates from the dose that saturates a face, whereas the calculation is for its best site. The 12 chances that H₂ or CH₄ reacts at a collision with a metal were 1.6 decades off, too high in 12, which passes (rev-vdW-DF2 was 1.0 decades off, too high in 10, and passes). The 43 full layers' densities were 27% off, which misses. On metals the outcome was right for 42 of 43 molecules that react on heating, and 18 of 27 that leave whole, which misses. Another 5 of its slowest cases hadn't ended. No rate was checked for a precursor of Mo, Ru or Hf, on a native oxide, or for any precursor on a layer. The agreement is also counted without RPBE, for lack of a dispersion term. These are calculated steps on ideal slabs, and no forecast of whether or where a film grows, even where the methods agree. A rule that we built on such steps called 22 of 50 published cases of selective deposition rightly (44%), where always saying “no selectivity” gets 25."}], "members": [{"member": "amorphous Al₂O₃ with 7.2 OH per nm²", "note": "Si(nPr)Cl₃ + H* → SiC₃H₇Cl₂* + HCl, up to 2.7 per nm².", "r²SCAN+rVV10": -0.95, "rev-vdW-DF2": -0.84, "optB88-vdW": -1.08, "HSE06-D3(BJ)": -1.07, "ωB97M-V": -1.06}, {"member": "amorphous HfO₂ with 6.7 OH per nm²", "note": "Si(nPr)Cl₃ + H* → SiC₃H₇Cl₂* + HCl, up to 2.5 per nm².", "r²SCAN+rVV10": -0.78, "rev-vdW-DF2": -0.66, "optB88-vdW": -0.9, "HSE06-D3(BJ)": -0.95, "ωB97M-V": -0.91}, {"member": "amorphous SiO₂ with 4.1 OH per nm²", "note": "Si(nPr)Cl₃ + H* → SiC₃H₇Cl₂* + HCl, up to 2.8 per nm². Its own record lists a doubt.", "r²SCAN+rVV10": -0.49, "rev-vdW-DF2": -0.41, "optB88-vdW": -0.67, "HSE06-D3(BJ)": -0.56, "ωB97M-V": -0.62}, {"member": "amorphous Si₃N₄ with 4.3 NH₂ and 4.3 NH per nm²", "note": "Si(nPr)Cl₃ + H* → SiC₃H₇Cl₂* + HCl, up to 2.6 per nm². Its own record lists a doubt.", "r²SCAN+rVV10": -0.23, "rev-vdW-DF2": -0.2, "optB88-vdW": -0.41, "HSE06-D3(BJ)": -0.44, "ωB97M-V": -0.42}, {"member": "bare Cu(111)", "note": "Si(nPr)Cl₃ → SiC₃H₇Cl₂* + Cl*, up to 2.0 per nm².", "r²SCAN+rVV10": -1.61, "rev-vdW-DF2": -1.11, "optB88-vdW": -1.2, "RPBE": 0.79}, {"member": "bare Mo(110)", "note": "Si(nPr)Cl₃ → SiC₃H₇* + 3 Cl*, up to 2.0 per nm². Its own record lists a doubt.", "r²SCAN+rVV10": -5.55, "rev-vdW-DF2": -5.1, "optB88-vdW": -4.99, "RPBE": -2.96}, {"member": "bare Ru(0001)", "note": "Si(nPr)Cl₃ → SiC₃H₇Cl* + 2 Cl*, up to 1.3 per nm². Its own record lists a doubt.", "r²SCAN+rVV10": -4.25, "rev-vdW-DF2": -3.75, "optB88-vdW": -3.62, "RPBE": -1.59}, {"member": "bare TiN(100)", "note": "Si(nPr)Cl₃ → SiC₃H₇Cl₂* + Cl*, up to 1.7 per nm². Its own record lists a doubt.", "r²SCAN+rVV10": -2.4, "rev-vdW-DF2": -2.08, "optB88-vdW": -2.38, "RPBE": -0.35}, {"member": "bare W(110)", "note": "Si(nPr)Cl₃ → SiC₃H₇* + 3 Cl*, up to 1.3 per nm².", "r²SCAN+rVV10": -5.4, "rev-vdW-DF2": -4.91, "optB88-vdW": -4.78}, {"member": "methylated amorphous SiO₂ (a model of SiOCH), with 2.8 Si–CH₃ and 1.4 OH per nm²", "note": "Si(nPr)Cl₃ + H* → SiC₃H₇Cl₂* + HCl, up to 0.7 per nm². Its own record lists a doubt.", "r²SCAN+rVV10": -0.67, "rev-vdW-DF2": -0.62, "optB88-vdW": -0.88, "HSE06-D3(BJ)": -0.8, "ωB97M-V": -0.78}], "agreement": {"margin": 0.03, "all methods but RPBE": {"on_each_member's_sign": {"agree": 10, "disagree": 0}, "on_each_pair's_order": {"agree": 44, "disagree": 0, "too_close_to_tell": 1}}, "all methods": {"on_each_member's_sign": {"agree": 9, "disagree": 1}, "on_each_pair's_order": {"agree": 44, "disagree": 0, "too_close_to_tell": 1}}, "rev-vdW-DF2 against r²SCAN+rVV10": {"on_each_member's_sign": {"agree": 10, "disagree": 0}, "on_each_pair's_order": {"agree": 45, "disagree": 0}, "mean_difference": 0.265, "mean_absolute_difference_as_percent_of_the_mean_size": 11.9, "mean_absolute_difference_in_changes_between_members_as_percent_of_their_mean_size": 10.1}, "optB88-vdW against r²SCAN+rVV10": {"on_each_member's_sign": {"agree": 10, "disagree": 0}, "on_each_pair's_order": {"agree": 44, "disagree": 0, "too_close_to_tell": 1}, "mean_difference": 0.142, "mean_absolute_difference_as_percent_of_the_mean_size": 13.7, "mean_absolute_difference_in_changes_between_members_as_percent_of_their_mean_size": 17.6}, "HSE06-D3(BJ) against r²SCAN+rVV10": {"on_each_member's_sign": {"agree": 5, "disagree": 0}, "on_each_pair's_order": {"agree": 10, "disagree": 0}, "mean_difference": -0.14, "mean_absolute_difference_as_percent_of_the_mean_size": 22.4, "mean_absolute_difference_in_changes_between_members_as_percent_of_their_mean_size": 19.1}, "ωB97M-V against r²SCAN+rVV10": {"on_each_member's_sign": {"agree": 5, "disagree": 0}, "on_each_pair's_order": {"agree": 10, "disagree": 0}, "mean_difference": -0.134, "mean_absolute_difference_as_percent_of_the_mean_size": 21.5, "mean_absolute_difference_in_changes_between_members_as_percent_of_their_mean_size": 10.4}, "RPBE against r²SCAN+rVV10": {"on_each_member's_sign": {"agree": 3, "disagree": 1}, "on_each_pair's_order": {"agree": 6, "disagree": 0}, "mean_difference": 2.42, "mean_absolute_difference_as_percent_of_the_mean_size": 70.2, "mean_absolute_difference_in_changes_between_members_as_percent_of_their_mean_size": 14.8}}}]}